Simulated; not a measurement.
{"formula": "Ti2TaB4", "space_group": "Immm", "property": "electric field gradients and quadrupole couplings", "method": {"name": "r²SCAN", "program": "dft", "known_error": "In our tests on 74 crystals, 83 quadrupole couplings of various elements lay typically 10% from the measured ones, and within 25% four times in five, though small ones can be far off."}, "notes": ["The gradients are for atoms at rest. Vzz is the tensor's principal value of largest size. A coupling is the size of eQVzz/h, for the isotope's tabulated quadrupole moment Q (Stone, IAEA, INDC(NDS)-0833, 2021). A site's number counts its element's sites in the structure's order.", "Spin–orbit coupling is left out, which can move the gradients at and beside Ta. In our tests it moved some heavy elements' by next to nothing, and Bi's in Bi₂Se₃ by over half."], "caution": "Some of these results are doubtful; see the notes after them.", "structure": {"cell": {"a": 3.055, "b": 3.275, "c": 13.801}, "sites": [["Ti", "4i", 0, 0, 0.1864], ["Ta", "2b", 0, 0.5, 0.5], ["B", "4i", 0, 0, 0.3661], ["B", "4j", 0.5, 0, 0.4336]], "relaxed_in": "r²SCAN", "starting_structure": "a calculated one from the Open Quantum Materials Database"}, "values": {"sites": {"Ti": {"Vzz_1e21_V_per_m2": -1.25, "asymmetry": 0.99, "isotope": "49Ti", "quadrupole_coupling_size_MHz": 7.48, "highest_NQR_line_MHz": 1.43}, "Ta": {"Vzz_1e21_V_per_m2": 12.1, "asymmetry": 0.31, "isotope": "181Ta", "quadrupole_coupling_size_MHz": 927, "highest_NQR_line_MHz": 197}, "B1": {"Vzz_1e21_V_per_m2": -0.02}, "B2": {"Vzz_1e21_V_per_m2": 0.08, "asymmetry": 0.62, "Vzz_axis": "along c (towards a neighbouring B)", "isotope": "11B", "quadrupole_coupling_size_MHz": 0.08, "highest_NQR_line_MHz": 0.042}}}, "ground_state": {"method": "r²SCAN", "program": "dft", "energy_above_hull_meV_per_atom": 50, "magnetic_order": "none"}, "notes_on_the_results": {"notes": ["By Löwdin's projections, B1's p orbital along the axis of Vzz holds 0.94 electrons, and the two across it 0.90 each on average; B2's p orbital along the axis of Vzz holds 0.85 electrons, and the two across it 0.90 each on average. These counts move charge from anions to cations, so they compare only between sites with like neighbours, and to about 0.03 electron. In our tests an imbalance of under 0.2 electron followed the gradient poorly.", "At Ti and Ta, a coarser mesh of k-points may change the gradient by up to a quarter, or by 0.04 × 10²¹ V/m² where it is small.", "At B1 the asymmetry comes out as 0.87, with Vzz along b, and 11B's coupling and highest NQR line as 0.022 and 0.012 MHz. Only Vzz is given as a value, and it shows only that the gradient is near zero, since in a metal so small a one may be mostly the k-mesh's noise.", "Where the asymmetry is near 1, Vzz's sign and axis say little."]}, "run_times": {"this_property": ["r²SCAN single point with electric field gradients, 2 runs (7 atoms): 7 s (3,087 k-points) and 12 s (5,760 k-points) on 16 vCPUs (AMD EPYC).", "r²SCAN single point (7 atoms, 1,280 k-points): 12 s on 4 vCPUs (AMD EPYC).", "Together these used 5.9 vCPU-minutes."]}}